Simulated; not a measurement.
{"formula": "Sr2PdAuN", "space_group": "P4/mmm", "property": "Mössbauer parameters", "of": {"nucleus": "197Au"}, "method": {"name": "r²SCAN", "program": "dft", "known_error": "Those of linear gold(I) were 11 to 38% too small, and those of square-planar gold(III) up to 1.9 mm/s off, most of all where the measured one is near zero. These runs use the DFT code's usual PAW data, as the ground state did."}, "notes": ["The hyperfine field rests on the calculated magnetic order, leaves out its orbital and dipolar parts, which can be as large, and isn't given as a value. It has hardly been tested at this nucleus, and may be several times off.", "Spin–orbit coupling is left out, which can move the gradients at and beside Au. In our tests it moved some heavy elements' by next to nothing, and Bi's in Bi₂Se₃ by over half.", "The gradients are those of the magnetic state, whose order, uneven filling of the orbitals or slight distortion can give a site a gradient or an asymmetry that the structure's symmetry forbids.", "The line was fitted to shifts from −1.47 to +2.45 mm/s, so one outside that range may be further off."], "caution": "The crystal's structure or ground state is in some doubt; see the notes after the results.", "structure": {"cell": {"a": 5.284, "c": 3.97}, "sites": [["Sr", "2e", 0, 0.5, 0.5], ["Pd", "1a", 0, 0, 0], ["Au", "1c", 0.5, 0.5, 0], ["N", "1b", 0, 0, 0.5]], "relaxed_in": "r²SCAN", "starting_structure": "a calculated one from the Alexandria database"}, "values": {"sites": {"Au": {"isomer_shift_mm_per_s": null, "quadrupole_splitting_mm_per_s": -0.85, "Vzz_1e21_V_per_m2": -8.05, "asymmetry": 0, "Vzz_axis": "along c", "contact_hyperfine_field_T": null}}}, "ground_state": {"method": "r²SCAN", "program": "dft", "energy_above_hull_meV_per_atom": 55, "magnetic_order": "antiferromagnetic", "kind_of_order_is_decided_in_this_method": false}, "notes_on_the_results": {"notes": ["The parameters are for atoms at rest. Velocities are for the γ ray of 77.3 keV. The splitting has the sign of eQVzz, for the ground level's tabulated quadrupole moment Q of +547 mb (Stone, IAEA, INDC(NDS)-0833, 2021).", "At Au the isomer shift comes out as +7.45 mm/s.", "At Au, a coarser mesh of k-points changes the quadrupole splitting by 0.16 mm/s.", "At Au the calculation gives a contact hyperfine field of zero.", "By Löwdin's projections in the DFT code, Au's d orbitals hold 9.74 electrons, and dxy + dx²−y² − (dxz + dyz)/2 − dz² is +0.02, with z along the axis of Vzz. These counts move charge from anions to cations, so they compare only between sites with like neighbours, and to about 0.03 electron. A positive imbalance makes Vzz more positive, but uneven p orbitals, which aren't counted, often outweigh it.", "The isomer shift is against a source in Pt, from the density at the nucleus by a straight line that is fitted to the measured shifts of 12 sites. It misses those by nearly a fifth of their range, so the shift isn't given as a value.", "The remaining notes are on the crystal's structure and ground state.", "The magnetic order is undecided, since the lowest states are too close to rank with confidence. Only some starts reach its moments, and DFT often gives such a metal moments that the real one lacks, so this one's may not be real."]}, "run_times": {"this_property": ["r²SCAN single point with electric field gradients (10 atoms, 1,782 k-points, spin-polarised): 46 s on 16 vCPUs (Intel Xeon).", "r²SCAN single point with electric field gradients on a coarser k-mesh as a check (10 atoms, 792 k-points, spin-polarised): 3.5 min on 4 vCPUs (Intel Xeon).", "r²SCAN single point (10 atoms, 400 k-points, spin-polarised): 20 s on 16 vCPUs (AMD EPYC).", "Together these used 32 vCPU-minutes."]}}